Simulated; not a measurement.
{"property": "migration barrier, by several methods", "host": "ZrO2", "host_structure": "monoclinic", "defect": "interstitial Ni", "charge": 0, "unpaired_electrons": 0, "definition": "The highest point of the lowest path that was found on which the guest can travel without end in at least one direction, counted from the defect's lowest form (a form is a relaxed local minimum), at a fixed charge and spin. As for diffusion in equilibrium, the path needn't pass through that form, though a guest that starts there has to get out of it first. The guest may take a host atom's site while that atom stays beside it (within 3.3 Å for the lowest form, unless the path has a lower one, and about 4.7 Å on the way, or 0.3 Å more in the larger cell). It leaves out the energy to form the defect, and any trapping at others. That path is r²SCAN's, for travel within the (1 0 0) plane. A rough first look in r²SCAN tried the charges +2, +1 and 0. This one was taken as the lowest of those over part of the gap. It needn't be the stable one at a given Fermi level.", "in_every_method": "The structures are r²SCAN's, in fixed supercells on the host's r²SCAN lattice, and the other methods' values are at those. A method shares the doubts of those that it builds on. There is no zero-point, thermal or spin–orbit term, and the two functionals have no added dispersion term. The values are for supercells with no spin polarisation, and a state with opposite moments on two parts of the defect can be lower.", "check_against_measurements": "The only measured barriers of interstitials in oxides were of H, Li and He in TiO₂, SnO₂ and In₂O₃. The methods agreed far better with each other than with those. The search can miss a lower form or path, which no later method would mend, and a measured barrier can include trapping or be along a harder direction.", "methods": [{"method": "r²SCAN", "program": "dft", "how": "Plane-wave PAW DFT, on the host's r²SCAN lattice, with the supercell fixed and all atoms free. Forms were relaxed from many starts and joined by climbing-image elastic bands, in r²SCAN at 420 eV, in 96 sites with one mean-value k-point. The search then went on from its low forms and hops in 240 sites with the Γ point. In all it took 85 relaxations and 36 bands in r²SCAN. r²SCAN's barrier is from single points on the deciding structures, at 520 eV with one mean-value k-point. Those runs were made earlier, and aren't among the times below.", "known_error": "It missed 5 measured barriers in oxides by 0.42 eV on average (at worst 1.16 too low).", "barrier_eV": 1.69}, {"method": "HSE06", "program": "dft", "how": "r²SCAN's value, plus the change from r²SCAN to HSE06 in self-consistent single points, in 96 sites at 520 eV with one mean-value k-point.", "known_error": "It missed 5 measured barriers in oxides by 0.44 eV on average (at worst 1.17 too low).", "barrier_eV": 1.65}, {"method": "RPA+ on r²SCAN's orbitals", "program": "dft", "how": "r²SCAN's value, plus the change from r²SCAN to exact exchange with random-phase correlation and a local short-range correction, evaluated once on r²SCAN's orbitals. That is for the whole cell of 96 sites at 500 eV, without the cores' correlation, at the one k-point (½, ½, 0).", "known_error": "It missed 5 measured barriers in oxides by 0.47 eV on average (at worst 1.16 too low). Another k-point moved its change by up to 0.24 eV in a test with a small gap, and by 0.03 or less in four others.", "barrier_eV": 1.86, "each_run_with_its_scf": ["28.4 minutes on 32 vCPUs, with 26 GiB", "37.9 minutes on 32 vCPUs, with 25 GiB"]}, {"method": "RPA+ on HSE06's orbitals", "program": "dft", "how": "HSE06's value, plus the change from HSE06 to exact exchange with random-phase correlation and a local short-range correction, evaluated once on HSE06's orbitals. That is for the whole cell of 96 sites at 500 eV, without the cores' correlation, at the one k-point (½, ½, 0).", "known_error": "It missed 5 measured barriers in oxides by 0.47 eV on average (at worst 1.16 too low). Other k-points moved its change by up to 0.05 eV in five hops in Si and Ge.", "barrier_eV": 1.83, "each_run_with_its_scf": ["34.7 minutes on 32 vCPUs, with 38 GiB", "35.4 minutes on 32 vCPUs, with 38 GiB"]}, {"method": "CCSD(T) embedded in RPA+", "program": "dft", "how": "The value in RPA+ on HSE06's orbitals, plus the change when coupled cluster with singles, doubles and perturbative triples replaces it for 58 electrons on and around 1 Ni and 5 O, in the same cell and at the same k-point. It keeps about 8 to 11 virtual natural orbitals for each occupied one, with an MP2 correction for more. The rest of the crystal stays in RPA+.", "known_error": "It missed 5 measured barriers in oxides by 0.46 eV on average (at worst 1.13 too low). A larger region or more virtual orbitals moved it by up to 0.03 eV in five simple closed-shell hops.", "barrier_eV": 1.72, "each_run_with_its_scf_and_rpa": ["95.2 minutes on 32 vCPUs, with 38 GiB", "78.2 minutes on 32 vCPUs, with 38 GiB"]}], "warnings_in_those_runs": {"correlation_precision": "With these settings, the correlated method runs partly below double precision."}, "structures": {"about": "r²SCAN's places in the smaller cell, in Å, of the atoms near the change, at the minimum and then at the saddle, where like atoms are paired by nearness. The saddle needn't lie beside the minimum, so the arrows needn't show a single hop, and an atom's periodic image may be nearer to the guest than the place that is shown. A star marks CCSD(T)'s region.", "unit_cell_ang": [[5.154, 0.0, 0.0], [0.0, 5.226, 0.0], [-0.872, 0.0, 5.259]], "supercell_ang": [[-1.744, 0.0, 10.518], [9.436, 0.0, 5.259], [-0.872, 10.451, 5.259]], "atoms": ["Ni* 0.00 0.00 0.00 → -0.44 -0.78 1.29", "O* 1.07 -1.05 1.75 → 1.32 -1.11 1.66", "O* -1.38 -1.47 0.06 → -1.50 -1.51 -0.03", "O* -0.87 1.31 1.00 → -0.85 1.28 1.04", "O* 1.44 -0.89 -0.90 → 1.53 -0.94 -0.98", "O* -1.77 -0.50 2.62 → -1.84 -0.41 2.70", "Zr 0.42 -2.58 0.31 → 0.43 -2.61 0.18", "Zr -0.03 0.58 2.95 → -0.04 0.72 3.08", "Zr -2.60 0.14 0.72 → -2.65 0.19 0.70", "Zr 0.85 0.62 -2.39 → 0.85 0.56 -2.34", "Zr 2.62 0.17 0.72 → 2.69 0.12 0.69", "Zr 0.46 2.73 0.22 → 0.40 2.73 0.29", "O 2.13 1.70 -0.77 → 1.98 1.62 -0.68", "O -0.89 -0.52 -2.64 → -0.89 -0.52 -2.62", "O -0.28 2.23 -1.74 → -0.34 2.08 -1.63", "O 1.54 1.69 1.93 → 1.52 1.70 1.97", "O 0.62 -0.90 4.35 → 0.64 -0.88 4.32"]}, "run_times": ["r²SCAN single point, in the DFT code, 2 runs (97 atoms): 10 to 13 s each on 16 vCPUs (AMD EPYC).", "HSE06 single point, in the DFT code, 2 runs (97 atoms): 69 s each on 16 vCPUs (AMD EPYC).", "RPA+ single point on r²SCAN's orbitals, in the DFT code, 2 runs (97 atoms): 1,704 to 2,277 s each on 32 vCPUs (AMD EPYC).", "RPA+ single point on HSE06's orbitals, in the DFT code, 2 runs (97 atoms): 2,082 to 2,127 s each on 32 vCPUs (AMD EPYC).", "CCSD(T) within RPA+ single point on HSE06's orbitals, in the DFT code, 2 runs (97 atoms): 4,696 to 5,714 s each on 32 vCPUs (AMD EPYC)."]}